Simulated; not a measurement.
{"formula": "CsPuRuO6", "space_group": "Imma", "property": "magnetic ordering temperature, exchange couplings and magnons", "method": {"name": "r²SCAN linear response, with a classical Monte Carlo", "program": "The DFT code and UppASD 6.0.2", "known_error": "On insulators it came within a fifth of the measured ordering temperature for 10 of 16 in our first test, but within a quarter for only 3 of 11 in a second, where it gave 0.5 to 5 times the measured one."}, "notes": ["These values belong to the calculated collinear order, which may well not be the real one, and another order would have others.", "The spins are turned slightly, with all the electrons free to relax, and the energy is mapped on E = −Σ J e·e over pairs of unit vectors, so a positive J favours parallel spins.", "The response is on a k-mesh of 343 points, with 192 empty bands and a smearing of 0.1 eV.", "The response leaves out the U with which the crystal was relaxed.", "The Curie–Weiss temperature is much rougher than an ordering temperature, and can have the wrong sign where couplings compete.", "An element's sites are numbered as they come in the structure.", "The remaining notes are on the crystal's structure and ground state.", "The magnetic orders were compared without spin–orbit coupling, which is strong on Ru, and can change which is lowest.", "r²SCAN+U can choose the wrong magnetic order, or give one to a crystal that really has none."], "caution": "Some of these results are doubtful; see the notes after them.", "structure": {"cell": {"a": 7.225, "b": 7.812, "c": 10.489}, "sites": [["Cs", "4e", 0, 0.25, 0.6099], ["Pu", "4a", 0, 0, 0], ["Ru", "4c", 0.25, 0.25, 0.25], ["O", "4e", 0, 0.25, 0.2961], ["O", "4e", 0, 0.25, 0.9244], ["O", "16j", 0.204, 0.0739, 0.1231]], "relaxed_in": "r²SCAN+U (U = 1 eV on Pu)", "starting_structure": "a calculated one from the Alexandria database"}, "values": {"curie_temperature_K": null}, "ground_state": {"method": "r²SCAN+U", "program": "dft", "energy_above_hull_meV_per_atom": 112, "magnetic_order": "ferrimagnetic"}, "notes_on_the_results": {"notes": ["Because of the f moments of Pu, none of the figures below is given as a value.", "In this calculation it is a metal, although the ground state has a gap, so what follows are a metal's couplings and may be far from the insulator's. Its spins are Pu 1.96 and Ru 2.16 μB, with what they induce around them. The moments on O2 (0.11 μB) and O3 (0.16 μB) count as induced, and not as spins. Spin–orbit coupling is left out, and the functional describes the f moments of Pu badly, so what follows may be far from the truth.", "The chief couplings in meV, each with the first atom's number of such neighbours and how their spins lie: Ru–Ru −70.3 (2 at 3.61 Å, opposed), +7.4 (2 at 7.23 Å, parallel), +3.8 (2 at 7.47 Å, parallel), +0.5 (6 at 7.47 Å, parallel); Pu–Ru −14.8 (2 at 3.74 Å, opposed), +3.3 (2 at 3.74 Å, parallel), −1.7 (2 at 6.67 Å, parallel), −0.5 (2 at 6.67 Å, opposed); Pu–Pu +14.0 (2 at 3.91 Å, parallel).", "All of one atom's couplings add up to: Pu +63.6, Ru +193 meV. In such a sum each counts as positive where it favours this order. The model fades them out between 7 and 14 Å, and each sum is of the faded ones, though the chief couplings are given whole. Pairs that the crystal's symmetry relates have different couplings in this order, which no Heisenberg model on a rigid lattice would give. The couplings are therefore averaged for all but the magnons, and then add up to: Pu +34.1, Ru +163 meV. In the model, parallel spins lie 83 meV per spin above this order, with the structure held.", "Cooled in UppASD, the model ends in a spiral or canted state, 0.67 meV per spin below this order. That gain is 1.3% of the cooled state's energy. In that state the Pu–Ru pairs at 3.74 Å that are parallel in this order have a mean cosine of −0.09, and the Pu–Ru pairs at 3.74 Å that are opposed in this order have a mean cosine of −0.10.", "In a classical Monte Carlo (UppASD) the cooled state orders at 159 K, against 631 K in mean field. That state isn't the collinear order that was calculated. Couplings from small turns may not hold so far from the calculated order, so they suggest only that turning some spins would lower it. The Curie–Weiss temperature is −290 K. In a ferrimagnet the Curie–Weiss temperature describes only the susceptibility far above the transition, and says little about the transition itself.", "The remaining notes are on the crystal's structure and ground state.", "The ground state's moments on plutonium are the spins alone, without the orbital moments that spin–orbit coupling brings. The real moments on plutonium, and their order, may be quite different, or they may vanish.", "In its magnetic order, a distortion shifts atoms by up to 0.03 Å, which is averaged out in the structure that is given.", "The crystal has moments on Ru, which has no U, and in our tests on such compounds so narrow a gap in r²SCAN+U was typically a seventh of HSE06's."]}, "run_times": {"this_property": ["r²SCAN single point (18 atoms, 48 k-points, spin-polarised, light settings): 83 s on 4 vCPUs (Intel Xeon).", "r²SCAN single point with exchange couplings (18 atoms, 7×7×7 k-mesh, spin-polarised): 77 min on 32 vCPUs (Intel Xeon).", "UppASD, classical Heisenberg Monte Carlo temperature scan with the model's ground state and spin waves (4 spins and 316 couplings per cell, supercells of some thousands of spins): 27 s on 16 vCPUs (Intel Xeon).", "Together these used 41 vCPU-hours."]}}